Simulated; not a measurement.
{"material": "amorphous Ta₈₀P₂₀", "nominal_atomic_percent": {"P": 20.0, "Ta": 80.0}, "how_its_cells_were_made": "The learned potential PET-MAD-S 1.6 cooled 6 melts of about 100 atoms (starting temperature 3300 to 3500 K) at 36 to 38 K/ps, with its pressure corrected to DFT's, to 45% of their starting temperature, and then to 300 K in a few ps. VASP, in r²SCAN at one k-point, without spin, then relaxed each glass's atoms and volume at 0 K. So fast a quench leaves more disorder than a real glass has, and the composition may really crystallise or unmix.", "cell": "Number 6 of 6. One cell's values scatter about the glass's.", "atoms_in_the_cell": {"P": 20, "Ta": 80}, "structure": {"method": "A learned potential's quench, relaxed in r²SCAN by VASP.", "cubic_cell_side_angstrom": 11.973, "positions_angstrom": {"P": [[1.78, 1.65, 9.74], [3.17, 10.05, 9.26], [0.22, 2.46, 0.9], [7.39, 8.29, 5.48], [9.99, 1.62, 8.67], [4.23, 7.62, 5.11], [9.16, 11.76, 2.04], [3.99, 11.61, 6.88], [6.99, 2.14, 2.77], [4.52, 3.77, 5.02], [10.21, 10.61, 4.94], [1.03, 1.42, 5.7], [9.93, 4.46, 3.44], [1.16, 10.59, 2.88], [5.3, 8.89, 0.56], [4.82, 5.51, 8.86], [8.58, 3.99, 7.45], [5.07, 10.82, 3.59], [6.54, 0.06, 10.14], [6.79, 5.72, 11.85]], "Ta": [[0.64, 10.22, 5.5], [8.01, 6.11, 6.46], [4.65, 11.31, 11.67], [8.57, 0.58, 4.26], [5.0, 3.76, 2.49], [2.8, 2.39, 3.78], [10.47, 7.27, 1.28], [3.0, 8.57, 11.36], [10.48, 7.1, 8.4], [0.24, 3.38, 3.28], [10.29, 4.54, 9.47], [1.92, 0.68, 1.63], [7.38, 5.44, 9.18], [0.22, 6.76, 10.89], [7.31, 9.66, 10.98], [10.8, 0.33, 6.71], [7.42, 7.72, 1.24], [10.65, 5.17, 6.15], [4.45, 1.39, 9.54], [5.87, 3.76, 7.26], [11.44, 11.73, 9.77], [10.85, 4.68, 0.78], [3.02, 9.22, 6.79], [8.35, 9.66, 3.52], [0.86, 9.0, 9.14], [0.53, 9.48, 0.47], [9.43, 9.64, 0.91], [8.33, 3.69, 11.6], [8.14, 10.68, 6.37], [8.69, 6.67, 3.74], [11.91, 6.15, 3.64], [2.86, 11.62, 4.58], [2.04, 11.49, 10.95], [2.02, 4.35, 1.36], [3.4, 10.01, 1.82], [3.03, 5.61, 11.0], [8.94, 6.82, 10.99], [5.39, 3.95, 10.72], [4.5, 6.5, 1.33], [6.17, 0.49, 7.63], [6.64, 10.85, 1.59], [3.39, 2.39, 11.82], [10.73, 9.81, 7.62], [5.62, 7.28, 7.28], [11.59, 0.48, 3.7], [7.81, 3.66, 4.71], [2.25, 8.4, 3.86], [7.74, 4.81, 2.0], [3.07, 7.35, 8.85], [3.52, 5.63, 6.58], [7.61, 2.34, 9.39], [1.66, 11.72, 7.81], [3.4, 2.04, 6.62], [4.61, 0.89, 2.28], [6.31, 1.76, 0.23], [0.76, 7.26, 6.2], [2.84, 5.54, 3.76], [5.69, 8.41, 3.19], [0.85, 5.51, 8.39], [1.5, 7.08, 1.42], [5.91, 5.81, 4.44], [11.34, 0.01, 0.69], [8.67, 0.26, 11.59], [5.58, 9.92, 8.76], [10.58, 2.22, 10.97], [10.23, 9.25, 10.36], [5.76, 1.15, 4.93], [5.54, 9.96, 5.81], [11.33, 8.88, 3.28], [1.37, 4.12, 5.84], [8.64, 11.4, 8.9], [8.28, 1.66, 6.71], [3.03, 3.73, 8.76], [9.52, 2.28, 2.04], [0.25, 2.6, 7.97], [9.95, 8.13, 5.67], [8.02, 8.46, 8.37], [0.85, 3.85, 10.74], [5.63, 7.38, 10.43], [10.55, 2.58, 5.18]]}}, "density": {"method": "The volume that VASP's r²SCAN gave after the learned potential's quench.", "known_error": "Against 31 measured amorphous metals it was 3% high on average, and its root-mean-square error in a change was 9%.", "g_per_cm3": 14.6}, "resistivity": {"method": "Calculated by the Kubo–Greenwood formula, in r²SCAN without spin, by our plane-wave PAW DFT code, at 500 eV on a shifted 3×3×3 mesh. The formula's delta function is broadened to a half-width of 0.1 eV at 1/e of its height. The conductivity is averaged over the axes. The structure is VASP's relaxed one, with no thermal motion, so the temperature enters only by the Fermi function. Spin–orbit coupling, localisation beyond the cell, and a real sample's impurities, voids and surfaces are left out.", "known_error": "It narrowly missed our bar on 93 measured amorphous metals with under 40% of Mn, Fe and Co. It was about 10% low on average, and the root-mean-square error of the logarithm was 26% (32% among films), against 53% for one constant. By a split made afterwards, the 71 that are based on transition metals give 21% against 28%, with 83% of clearly different pairs in the right order, where our bar is 85%. All ten that measure over 300 µΩ cm came out at 0.4 to 0.7 of that. Only one of the 93 held nitrogen, and none was a boride or phosphide of an early transition metal.", "cautions": ["Some of these results are doubtful; see the notes after them."], "at_300_k_microohm_cm": 196.0, "at_other_broadenings_microohm_cm": {"0.05 eV": 218.0, "0.2 eV": 169.0, "0.4 eV": 164.0}, "notes_on_the_results": {"cautions": ["In this cell, the program found no broadening at which the conductivity is level at 300 K.", "Among the checked alloys that were calculated at 100 to 200 µΩ cm, one constant did as well as this method (22%), so a small difference from another such alloy may not be real."]}}, "density_of_states": {"method": "Our sums over the same levels, in r²SCAN without spin, by our plane-wave PAW DFT code, each broadened by exp(−x²/s²) with s = 0.15 eV, and counting both spins.", "known_error": "It wasn't checked against measurements. A measured Sommerfeld coefficient is larger than the bare one, by the electrons' coupling to vibrations and spins.", "at_the_fermi_level_per_ev_and_atom": 0.59}, "run_times": ["r²SCAN ground state and Kubo–Greenwood sums in our DFT code (100 atoms): 255 s on 16 vCPUs (AMD EPYC)."]}